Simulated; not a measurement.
{"formula": "CaZrCu4Al2", "space_group": "P-6m2", "property": "electric field gradients and quadrupole couplings", "method": {"name": "r²SCAN", "program": "dft", "known_error": "In our tests on 74 crystals, 83 quadrupole couplings of various elements lay typically 10% from the measured ones, and within 25% four times in five, though small ones can be far off."}, "notes": ["The gradients are for atoms at rest. Vzz is the tensor's principal value of largest size. A coupling is the size of eQVzz/h, for the isotope's tabulated quadrupole moment Q (Stone, IAEA, INDC(NDS)-0833, 2021). A site's number counts its element's sites in the structure's order."], "caution": "Some of these results are doubtful; see the notes after them.", "values": {"sites": {"Ca": {"Vzz_1e21_V_per_m2": -0.65, "asymmetry": 0.0, "isotope": "43Ca", "quadrupole_coupling_size_MHz": 0.642, "highest_NQR_line_MHz": 0.138}, "Zr": {"Vzz_1e21_V_per_m2": -3.97, "asymmetry": 0.0, "isotope": "91Zr", "quadrupole_coupling_size_MHz": 16.9, "highest_NQR_line_MHz": 5.07}, "Cu1": {"Vzz_1e21_V_per_m2": 1.98, "asymmetry": 0.0, "Vzz_axis": "along c (towards a neighbouring Cu)", "isotope": "63Cu", "quadrupole_coupling_size_MHz": 10.5, "highest_NQR_line_MHz": 5.26}, "Cu2": {"Vzz_1e21_V_per_m2": 1.97, "asymmetry": 0.0, "Vzz_axis": "along c (towards a neighbouring Zr)", "isotope": "63Cu", "quadrupole_coupling_size_MHz": 10.5, "highest_NQR_line_MHz": 5.24}, "Al": {"Vzz_1e21_V_per_m2": 3.8, "asymmetry": 0.0, "isotope": "27Al", "quadrupole_coupling_size_MHz": 13.5, "highest_NQR_line_MHz": 4.04}}}, "structure": {"cell": {"a": 4.244, "c": 8.537}, "sites": [["Ca", "1a", 0, 0, 0], ["Zr", "1d", "1/3", "2/3", 0.5], ["Cu", "2g", 0, 0, 0.3435], ["Cu", "2h", "1/3", "2/3", 0.1924], ["Al", "2i", "2/3", "1/3", 0.2876]], "relaxed_in": "r²SCAN", "starting_structure": "a calculated one from the Open Quantum Materials Database"}, "ground_state": {"method": "r²SCAN", "program": "dft", "energy_above_hull_meV_per_atom": 53, "magnetic_order": "none"}, "notes_on_the_results": {"notes": ["By Löwdin's projections, Cu1's d orbitals hold 9.69 electrons, and dxy + dx²−y² − (dxz + dyz)/2 − dz² is −0.03, with z along the axis of Vzz; Cu2's d orbitals hold 9.72 electrons, and dxy + dx²−y² − (dxz + dyz)/2 − dz² is +0.02, with z along the axis of Vzz. These counts move charge from anions to cations, so they compare only between sites with like neighbours, and to about 0.03 electron. A positive imbalance makes Vzz more positive, but uneven p orbitals, which aren't counted, often outweigh it.", "At Ca, Zr and Al, a coarser mesh of k-points may change the gradient by up to a quarter, or by 0.04 × 10²¹ V/m² where it is small."]}, "run_times": {"this_property": ["r²SCAN single point with electric field gradients (8 atoms, 3,610 k-points): 19 s on 16 vCPUs (AMD EPYC).", "r²SCAN single point with electric field gradients (8 atoms, 1,800 k-points): 39 s on 4 vCPUs (AMD EPYC).", "r²SCAN single point (8 atoms, 864 k-points, spin-polarised): 6.1 min on 4 vCPUs (AMD EPYC).", "Together these used 32 vCPU-minutes."]}}